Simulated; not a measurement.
{"formula": "C32H30Si2", "space_group": "P-1", "property": "spin–orbit splittings at the band edges", "method": {"name": "r²SCAN with spin–orbit coupling", "program": "dft", "known_error": "In our tests on 11 semiconductors with no atom heavier than tellurium, r²SCAN's split-off energies were typically 5% under the measured ones (in Carrier and Wei, arXiv:cond-mat/0403409), while its gaps are usually too narrow, and its spin splittings have had only one test against measurement (Sakano et al., arXiv:1205.3005)."}, "notes": ["The bands, and so the gap, were made self-consistent with spin–orbit coupling, with no atom moved.", "The crystal has an inversion, which with time reversal keeps every level twofold, so no band's spins are split.", "Coordinates of k are in the reciprocal axes of the conventional cell."], "caution": "The crystal's structure or ground state is in some doubt; see the notes after the results.", "values": {"r²SCAN_gap_without_the_coupling_eV": 0.55, "r²SCAN_gap_with_the_coupling_eV": 0.55, "valence_top_at": "Γ", "conduction_bottom_at": "zone-boundary point k = (0.5, 0, 0)", "valence_spin_splitting_meV": 0, "valence_spin_splitting_coefficient_α_eV_Å": 0, "conduction_spin_splitting_meV": 0, "conduction_spin_splitting_coefficient_α_eV_Å": 0}, "structure": {"cell": {"a": 5.713, "b": 9.957, "c": 11.583, "alpha": 75.75, "beta": 77.11, "gamma": 85.03}, "sites": [["Si", "2i", 0.1021, 0.2656, 0.3818], ["C", "2i", 0.0034, 0.86, 0.8143], ["C", "2i", 0.005, 0.9293, 0.9064], ["C", "2i", 0.0132, 0.1961, 0.266], ["C", "2i", 0.1618, 0.9581, 0.081], ["C", "2i", 0.1673, 0.8865, 0.986], ["C", "2i", 0.1646, 0.671, 0.5177], ["C", "2i", 0.1812, 0.4171, 0.881], ["C", "2i", 0.1853, 0.3452, 0.7885], ["C", "2i", 0.2658, 0.1227, 0.4728], ["C", "2i", 0.3186, 0.4063, 0.3039], ["C", "2i", 0.3234, 0.9143, 0.159], ["C", "2i", 0.3332, 0.7756, 0.9749], ["C", "2i", 0.3353, 0.378, 0.9588], ["C", "2i", 0.3449, 0.2374, 0.7754], ["C", "2i", 0.4874, 0.8049, 0.1472], ["C", "2i", 0.4931, 0.7333, 0.0523], ["H", "2i", 0.0548, 0.5038, 0.8891], ["H", "2i", 0.0566, 0.3748, 0.7299], ["H", "2i", 0.1063, 0.6342, 0.4474], ["H", "2i", 0.1503, 0.0413, 0.5335], ["H", "2i", 0.2582, 0.4838, 0.231], ["H", "2i", 0.2634, 0.586, 0.5678], ["H", "2i", 0.2884, 0.7545, 0.4714], ["H", "2i", 0.321, 0.9688, 0.2296], ["H", "2i", 0.3554, 0.1661, 0.5288], ["H", "2i", 0.3536, 0.4603, 0.3695], ["H", "2i", 0.3361, 0.722, 0.9036], ["H", "2i", 0.3307, 0.4309, 0.0307], ["H", "2i", 0.344, 0.1796, 0.7074], ["H", "2i", 0.4063, 0.0756, 0.4127], ["H", "2i", 0.4903, 0.3617, 0.2642]], "relaxed_in": "r²SCAN+rVV10", "starting_structure": "a measured one from the Crystallography Open Database"}, "ground_state": {"method": "r²SCAN+rVV10", "program": "dft", "energy_above_hull_meV_per_atom": 170, "magnetic_order": "none"}, "notes_on_the_results": {"notes": ["Without the coupling, neither edge is a threefold level that lies clear of the other bands, so no split-off energy is given.", "The remaining notes are on the crystal's structure and ground state.", "In our tests on crystals of molecules, so narrow a gap in r²SCAN+rVV10 was typically 25 to 40% narrower than HSE06's, which may itself be too narrow."]}, "run_times": {"this_property": ["r²SCAN single point, 2 runs (64 atoms): 4 s (16 k-points) and 21 s (72 k-points) on 16 vCPUs.", "r²SCAN single point with band energies, 2 runs (64 atoms, 54 k-points): 21 s (bands at 128 k-points) and 33 s (bands at 39 k-points) on 16 vCPUs.", "r²SCAN+SOC single point with band energies (64 atoms, 30 k-points, with a search for the band edges over many further k-points): 20 s on 16 vCPUs (AMD EPYC).", "Together these used 26 vCPU-minutes."]}}